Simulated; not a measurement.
{"step": "Cu(acac)2* → Cu(CH3C(O)CHC(CH2)O)(acac)* + H*", "covered_by": "CH3*, 7 in the cell, or 3.8 a nm²", "abbreviations": {"acac": "acetylacetonate, C5H7O2"}, "face": "θ-CuAl₂(001)", "about": "Part of a network of reactions for the thermal atomic layer deposition of CuAl2 on itself. The slab was cut from the crystal at rev-vdW-DF2's lattice (a = 6.044, c = 4.870 Å), and is 7.1 Å thick, with its lowest 55% of atoms held and Al outermost. In rev-vdW-DF2 it had the lowest surface energy of 29 endings of 9 low-index faces that aren't polar, each in its smallest cell, at chemical potentials midway between those of the film's equilibria with its two neighbouring solids. In rev-vdW-DF2's tests of this slab with Cl, CO and an adatom, a finer k-mesh than the energies' moved an energy of adsorption by up to 0.07 eV (5.8%), a wider cell (where the site was the same) by 0.02 eV (1.8%), and more held layers by 0.10 eV (8.0%), where the percentages are of those energies' mean size. The film is taken to be this form of the crystal, though it may grow in another, or be amorphous.", "method": "Plane-wave PAW DFT in our DFT code. rev-vdW-DF2 made the structures and vibrations, from starts that learned potentials proposed, and r²SCAN+rVV10, optB88-vdW and RPBE are single points on those structures. optB88-vdW is close kin to rev-vdW-DF2, so their agreement shows little. RPBE has no dispersion, so it binds large fragments too weakly, to the slab and to each other. A star marks what is adsorbed. Energies are electronic, with no zero-point energy unless they say so. PET-MAD ran with D3 dispersion. The slab is Al80Cu30, with its lowest 60 atoms held, in a cell of 1.83 nm² by 25 Å, with a dipole correction. Its k-mesh is 2×2 shifted for structures and 3×3 for energies, which are extrapolated from a Gaussian smearing of 0.2 eV. Each energy had a search for lower electronic states. rev-vdW-DF2's also tested for a magnet, and the other methods have spin only where it found one. In a bond or a structure the slab's atoms are marked (s) and the layer's (l), and z is from the slab's highest atom under the layer alone. Atoms count as bonded within 1.22 times the sum of their covalent radii plus 0.1 Å, and hollows of different stacking aren't told apart. Wavenumbers are with the slab held still, so by the reduced mass the stretch of a bond to one of its atoms is too low, by up to about half where that atom is much the lighter. The layer is held still too, so the stretch of a heavy atom's bond to one of its light atoms can be several times too low. The layer's copies are spectators, and whatever the equation names is added to them. Every structure has that same count, which stay whole on the slab but are arranged anew, and its energy is taken against the layer alone, as its own search arranged it, which needn't be the lowest way. What is added can squeeze the spectators into the rest of a small cell, which can cost more than on a wide face at this coverage. Only a metal atom that is added, bare or in a complex, may bond to spectators, and not if one of its ligands is their like. Any other bond to one counts as another species, and so as another step. Whether such a layer would form, or last at a process's temperature, isn't tested here. Each reactant and product is at its lowest found, in a cell of its own with the whole layer. But Cu(acac)2* was sought by landing the free molecule, so a lower form may lie behind a barrier. A path may pass through such a form, and the values still count from the given one.", "the_layer_alone_in_rev-vdW-DF2": {"copies_by_their_bonds": {"C to 1 Al": 7}, "it_rebuilds_the_face": "It moves atoms of the slab by up to about 0.9 Å."}, "search": "The learned potential PET-MAD began 18 scans and 40 guesses with the bonds half made, tried tops in 64 further arrangements of the spectators, and refined the lowest. A further search put DFT's top on the clean face among the spectators. DFT tried only the lowest few paths, and a lower one may exist. Moves between sites, of the spectators too, are taken to be faster than the step.", "known_errors": ["Against 15 barriers of small molecules on Ru, Rh, Ir and NiAl, derived from measurements (three are those of functionals that match molecular beams, one of them RPBE), the mean absolute error was 0.41 eV (46% of the mean size) in rev-vdW-DF2, 0.50 (55%) in r²SCAN+rVV10, 0.35 (39%) in optB88-vdW and 0.16 (18%) in RPBE. On average rev-vdW-DF2 put the 7 from the gas 0.56 eV (77%) too low, the 5 splittings on the surface 0.29 eV (31%) too low and the 3 recombinations 0.28 eV (22%) too high. In rev-vdW-DF2, 29 differences between them of over 0.2 eV (0.87 on average) were 58% off, and 86% had the right sign. So rev-vdW-DF2 missed our pass mark (0.2 eV and 25%, with differences under 50% off and 85% right in sign). RPBE met it. Trends between faces are barely tested. No measured case had a halogen, a precursor or a large ligand, or was on Mo or a silicide.", "In all 26 whole reactions that were checked against tabulated enthalpies (of metal halides, carbonyls and RuO₄), all four methods put the way from the gaseous precursor to the film too far uphill, by a mean 1.6 to 1.9 eV a molecule (47% to 57% of the mean size). Their spread doesn't show this error, and how it's shared among the steps is unknown.", "That check is of clean faces. Among spectators only two values were checked, water's binding among O on Ru and CO's barrier to burning among O on Rh (with 0.44 of a layer, against the measured 0.5), and the mean absolute error was 0.18 eV (20% of the mean size) in rev-vdW-DF2, 0.33 (37%) in r²SCAN+rVV10, 0.18 (21%) in optB88-vdW and 0.27 (30%) in RPBE. These are too few for a pass.", "A lower arrangement may exist. A fragment that is no step's reactant has seldom had such a start.", "Of 161 random states and tops on covered faces, a search twice as long from another seed found one lower by over 0.1 eV for 29 (18%), by 1.12 eV at most, and only a higher one for 25. It found one for 1 of the 2 that had none.", "In 14 random cases with no spin in the narrower cells, VASP's r²SCAN+rVV10 gave the saddles' heights over their two ends within 0.008 eV of this program's on average (1.0% of their mean size), and 0.04 eV at worst."], "outcome": "The top is a saddle that was converged on DFT's forces, with a negative curvature along its mode. DFT relaxations from its two sides gave the structures before and after it. Those could stop at 0.05 eV/Å, so either may be a shelf and no true minimum.", "top_above_the_reactants_eV": {"covered": {"rev-vdW-DF2": 0.95, "r²SCAN+rVV10": 1.01, "optB88-vdW": 0.95, "RPBE": 1.16, "range": "0.21 eV, 21% of their mean size (0.06 eV without RPBE)"}, "clean": {"rev-vdW-DF2": 1.11, "r²SCAN+rVV10": 1.38, "optB88-vdW": 1.16, "RPBE": 0.87}}, "top_above_the_free_molecule_eV": {"covered": {"rev-vdW-DF2": -3.54, "r²SCAN+rVV10": -3.88, "optB88-vdW": -3.88, "RPBE": 0.01, "range": "3.89 eV, 138% of their mean size (0.34 eV without RPBE)", "signs": "too near zero to tell"}, "clean": {"rev-vdW-DF2": -3.51, "r²SCAN+rVV10": -3.36, "optB88-vdW": -3.79, "RPBE": -1.34}}, "rise_of_the_top_from_the_clean_face_eV": {"rev-vdW-DF2": -0.04, "r²SCAN+rVV10": -0.52, "optB88-vdW": -0.08, "RPBE": 1.34, "range": "1.86 eV, 376% of their mean size (0.48 eV without RPBE)", "signs": "differ, but only by RPBE's"}, "entrance": "PET-MAD pressed the molecule through the layer onto the slab and lifted it off in several ways, and DFT relaxed only the highest point of the lowest one or two, with the height of its centre held and springs that keep its bonds from stretching far, which can raise it. A point whose layer then moved by over 0.8 Å is passed over, so the easiest way in may be lower. It lay 3.6 Å from the slab, and at -0.45 eV against the free molecule in rev-vdW-DF2. So no clear barrier over the gas was seen, but the potential may hide one further in. The layer moved by up to 0.4 Å in that relaxation, so a point further in may lie higher.", "rates": {"about": "By transition-state theory, at kT/h over the highest in free energy of the top and the two sides, with no tunnelling, diffusion or count of equivalent paths. Where two fragments meet, a constant is per site, and is to be multiplied by both coverages. The adsorbate's atoms vibrate harmonically on a rigid slab, with imaginary modes and those under 50 cm⁻¹ raised to that, which understates the entropy of what is loosely bound. They leave out the layer's own vibrations and the entropy of its arrangements. The products apart have no energy here, so no rise to them is counted.", "°C": [200, 300, 400], "forward": {"rev-vdW-DF2_zero_point_change_to_the_top_eV": -0.17, "rev-vdW-DF2_prefactor_over_the_top_at_300_°C_per_s": "1.4e+12", "log10_rate_constant_per_s": {"rev-vdW-DF2": [3.9, 5.3, 6.4], "r²SCAN+rVV10": [3.3, 4.8, 6.0], "optB88-vdW": [3.8, 5.3, 6.3], "RPBE": [1.6, 3.5, 4.8], "range": [2.3, 1.8, 1.6], "range_without_RPBE": [0.6, 0.5, 0.4]}}, "from_the_gas": {"about": "Of an ideal gas that is trapped at every collision, and then either leaves or takes this step, on 15 sites a nm². It assumes a free way to where the path begins, which may be a ready hole in the layer, so the real chance may be orders of magnitude lower.", "collisions_per_site_and_s_at_10_Pa": [5000.0, 4500.0, 4200.0], "log10_chance_per_collision_if_the_way_in_is_free": {"rev-vdW-DF2": [0.0, 0.0, 0.0], "r²SCAN+rVV10": [0.0, 0.0, 0.0], "optB88-vdW": [0.0, 0.0, 0.0], "RPBE": [-7.4, -7.6, -7.8], "range": [7.4, 7.6, 7.8], "range_without_RPBE": [0.0, 0.0, 0.0]}}}, "in_rev-vdW-DF2": {"apart": {"Cu(acac)2*": "Cu to 4 Al and 1 Cu; C to 1 Al; O to 2 Al; O to 1 Al (×3)"}, "along_the_path": {"before": {"eV_against_the_top_on_the_structures_mesh": -0.99, "parting_C16–H17_Å": 1.1, "bonded": "Cu to 4 Al and 1 Cu; C to 1 Al; O to 2 Al; O to 1 Al (×3)"}, "top": {"eV_against_the_top_on_the_structures_mesh": 0.0, "parting_C16–H17_Å": 1.69, "bonded": "Cu to 4 Al and 1 Cu; C to 1 Al; O to 2 Al; O to 1 Al (×3); H to 1 Al"}, "after": {"eV_against_the_top_on_the_structures_mesh": -0.9, "parting_C16–H17_Å": 2.82, "bonded": "Cu to 4 Al and 1 Cu; C to 1 Al (×2); O to 2 Al; O to 1 Al (×3); H to 2 Al"}}, "at_the_top": {"bonds_to_the_slab_Å": {"Cu1–Cu(s)": [2.43], "Cu1–Al(s)": [2.54, 2.57, 2.64, 2.76], "C6–Al(s)": [2.11], "O7–Al(s)": [1.82, 1.91], "O15–Al(s)": [1.82], "H17–Al(s)": [1.77], "O21–Al(s)": [1.8], "O29–Al(s)": [1.87]}, "own_bonds_Å": {"C2–C6": 1.52, "C6–O7": 1.52, "C6–C8": 1.49, "C8–C10": 1.35, "C10–C11": 1.49, "Cu1–O15": 2.11, "C10–O15": 1.38, "C16–C20": 1.4, "C20–O21": 1.35, "C20–C22": 1.44, "C22–C24": 1.37, "C24–C25": 1.49, "Cu1–O29": 2.09, "C24–O29": 1.36}, "bader_charge_e": -4.29, "bader_charges_e": {"Cu1": 0.06, "C2": 0.02, "C6": -0.19, "O7": -1.43, "C8": -0.05, "C10": 0.48, "C11": 0.04, "O15": -1.33, "C16": -0.08, "C20": 0.54, "O21": -1.35, "C22": -0.04, "C24": 0.53, "C25": 0.03, "O29": -1.33}, "work_function_eV": {"the_layer_alone": 4.44, "with_it": 3.98}, "wavenumbers_cm-1": "925i 58 66 83 86 102 123 128 144 160 163 166 185 192 206 216 219 228 246 258 275 284 312 333 334 392 426 435 484 487 510 515 545 569 607 625 637 668 708 718 788 808 878 885 900 931 932 985 998 1009 1010 1016 1031 1056 1103 1141 1146 1168 1278 1289 1304 1343 1352 1358 1361 1412 1414 1421 1427 1428 1430 1469 1569 1632 2897 2925 2937 2957 2969 2998 3017 3034 3039 3070 3072 3080 3188", "to_the_nearest_spectators_Å": ["H18–H(l) 1.93", "H27–H(l) 2.13", "H3–H(l) 2.29"], "structure_Å": "Cu1 0.00 0.00 1.00; C2 -4.52 -2.41 2.32; H3 -4.82 -3.20 3.02; H4 -5.39 -2.21 1.67; H5 -4.28 -1.50 2.90; C6 -3.30 -2.86 1.53; O7 -2.89 -1.66 0.68; C8 -2.21 -3.18 2.49; H9 -2.53 -3.81 3.32; C10 -0.93 -2.75 2.50; C11 0.07 -3.04 3.57; H12 -0.39 -3.59 4.41; H13 0.51 -2.11 3.95; H14 0.90 -3.64 3.17; O15 -0.42 -2.01 1.46; C16 4.56 -0.98 2.34; H17 5.65 -0.95 1.06; H18 4.58 -2.06 2.27; H19 5.27 -0.52 3.03; C20 3.33 -0.34 2.17; O21 2.30 -0.97 1.57; C22 3.09 0.95 2.78; H23 3.82 1.26 3.53; C24 2.02 1.80 2.61; C25 1.79 2.98 3.49; H26 0.79 2.92 3.94; H27 1.82 3.91 2.90; H28 2.54 3.05 4.29; O29 1.09 1.67 1.63; Cu(s) 0.11 -0.26 -1.41; Al(s) -1.67 1.23 -0.46; Al(s) 1.49 1.73 -0.19; Al(s) -1.22 -2.02 -0.18; Al(s) 2.02 -1.51 -0.13; Al(s) -3.58 -4.17 -0.10; Al(s) -4.08 -1.08 -0.57; Al(s) 6.39 -1.39 -0.49; H(l) 4.70 -3.98 2.31; H(l) 0.78 5.63 2.20; H(l) -6.80 -4.10 2.30"}}, "doubts": ["Some of these results are doubtful; see the notes after them."], "notes_on_the_results": {"doubts": ["Cu(acac)2*, with the layer, moves an atom of the slab by about 0.82 Å, so it doesn't simply lie on the face as that was cut.", "In rev-vdW-DF2 1 of 6 starts of Cu(acac)2* didn't stay as they were. The lowest of those became Cu(acac)* + acac*, 0.06 eV below the given state, which may be short-lived.", "On PET-MAD 8 of 56 starts of Cu(acac)2* broke up, so it may split where it reaches the slab, as most of those starts put it in a ready hole in the layer. Its state is only the lowest that stayed whole.", "Cu(acac)2* on the clean face moves an atom of the slab by 0.89 Å, so it doesn't simply lie on the face as that was cut.", "On PET-MAD 29 of 64 starts of Cu(acac)2* on the clean face broke up, so it may split as it lands. Its state is only the lowest that stayed whole.", "The top, with the layer, moves an atom of the slab by about 0.82 Å, so it doesn't simply lie on the face as that was cut."]}, "run_times": ["a search for a fragment's layers with the learned potential PET-MAD (210 atoms): 7,570 s on 16 vCPUs (AMD EPYC).", "anneals by molecular dynamics, and relaxations with a learned potential, and not DFT (138 atoms): 51 s on one shared H100.", "relaxations with a learned potential, and not DFT (138 atoms): 1 s on one shared H100.", "rev-vdW-DF2 relaxation of a slab in our DFT code, 5 runs (138 atoms): 138 to 380 s each on 16 vCPUs (AMD EPYC).", "rev-vdW-DF2 single point on a slab in our DFT code, with a search for lower electronic states, 4 runs (138 to 167 atoms): 48 to 550 s each on 16 vCPUs (AMD EPYC, Intel Xeon).", "a search for a fragment's poses with the learned potential PET-MAD (139 atoms): 1,261 s on 16 vCPUs (AMD EPYC).", "a search for a step's saddles with the learned potential PET-MAD, 3 runs (139 to 167 atoms): 1,205 to 2,372 s each on 16 vCPUs (AMD EPYC).", "a search for a fragment's poses among spectators with the learned potential PET-MAD (167 atoms): 4,287 s on 16 vCPUs (Intel Xeon).", "rev-vdW-DF2 search for a saddle and its ends in our DFT code, with the learned potential PET-MAD choosing the steps, 3 runs (167 atoms): 1,035 to 2,138 s each on 16 vCPUs (AMD EPYC, Intel Xeon).", "r²SCAN+rVV10 single point on a slab in our DFT code, with a search for lower electronic states, 2 runs (138 to 167 atoms): 249 to 276 s each on 16 vCPUs (AMD EPYC, Intel Xeon).", "optB88-vdW single point on a slab in our DFT code, with a search for lower electronic states, 2 runs (138 to 167 atoms): 92 to 244 s each on 16 vCPUs (AMD EPYC, Intel Xeon).", "RPBE single point on a slab in our DFT code, with a search for lower electronic states, 2 runs (138 to 167 atoms): 87 to 94 s each on 16 vCPUs (AMD EPYC).", "rev-vdW-DF2 force constants of an adsorbate by finite differences in our DFT code, 5 runs (167 atoms): 687 to 1,899 s each on 16 vCPUs (AMD EPYC, Intel Xeon)."]}